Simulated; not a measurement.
{"formula": "AcPdSbH", "space_group": "P3m1", "property": "relaxed structure and formation energy", "method": {"name": "r²SCAN", "program": "dft", "known_error": "On compounds other than oxides and halides in our tests, it missed measured formation enthalpies by 0.06 eV per atom and volumes by 1.6% on average."}, "notes": ["A learned potential took the relaxation's first steps, and DFT finished it. No distortion of lower symmetry was looked for, except any that an order of spins or orbitals brings, so the crystal may be unstable against one.", "The values with spin–orbit coupling rest on a further run, with no atom moved. All the others leave it out.", "The hull is built from a list of measured and predicted phases of these elements, in the same method. Most of those were relaxed by a learned potential and then loosely by DFT, which in a few left the potential's cell as it was.", "In our tests the cohesive energies of 22 transition metals missed by 0.4 eV per atom on average, and a compound carries its elements' errors in proportion.", "The states at the Fermi level are averaged over about 0.1 eV.", "The formation energy leaves out zero-point energy, which matters with so much hydrogen.", "Our list of phases has no other structure of this formula, so none was compared.", "Actinium has no stable isotope, so this crystal is radioactive."], "structure": {"cell": {"a": 4.665, "c": 4.474}, "sites": [["Ac", "1a", 0, 0, 0], ["Pd", "1b", "1/3", "2/3", 0.4451], ["Sb", "1c", "2/3", "1/3", 0.5173], ["H", "1b", "1/3", "2/3", 0.0586]], "relaxed_in": "r²SCAN", "before_relaxation": {"source": "a calculated one from the Alexandria database", "space_group": "P3m1", "cell": {"a": 4.671, "c": 4.466}, "sites": [["Ac", "1a", 0, 0, 0], ["Pd", "1b", "1/3", "2/3", 0.4433], ["Sb", "1c", "2/3", "1/3", 0.5202], ["H", "1b", "1/3", "2/3", 0.0511]]}}, "values": {"formation_energy_eV_per_atom": -0.974, "energy_above_hull_meV_per_atom": 0, "cohesive_energy_eV_per_atom": 4.1, "band_gap_eV": 0.0, "states_at_fermi_level_per_eV_per_atom": 0.24, "unenhanced_sommerfeld_coefficient_mJ_per_K2_per_mol_of_atoms": 0.57, "density_g_per_cm3": 8.99, "volume_Å3_per_atom": 21.07, "magnetic_order": "none", "formation_energy_with_spin_orbit_eV_per_atom": -0.97, "band_gap_with_spin_orbit_eV": 0.0, "states_at_fermi_level_with_spin_orbit_per_eV_per_atom": 0.24, "dimensions_of_bonding": 3, "is_polar": true, "nearest_neighbours_Å": {"Pd–H": 1.73, "Ac–H": 2.71, "Pd–Sb": 2.71}, "neighbours": {"Ac": "3 H at 2.71 Å, 3 Pd at 3.35 Å and 6 Sb (3 at 3.45 and 3 at 3.55 Å)", "Pd": "1 H at 1.73 Å, 3 Sb at 2.71 Å and 3 Ac at 3.35 Å", "Sb": "3 Pd at 2.71 Å and 6 Ac (3 at 3.45 and 3 at 3.55 Å)", "H": "1 Pd at 1.73 Å and 3 Ac at 2.71 Å"}, "lowest_mixture_of_other_formulas": [{"formula": "AcPd2Sb2", "space_group": "P4/nmm", "share_of_atoms": 0.417, "formation_energy_eV_per_atom": -0.969, "structure_is_by_analogy": true}, {"formula": "AcH3", "space_group": "Fm-3m", "share_of_atoms": 0.333, "formation_energy_eV_per_atom": -0.675, "structure_is_from": "the Materials Project"}, {"formula": "AcPdSb", "space_group": "P6_3/mmc", "share_of_atoms": 0.25, "formation_energy_eV_per_atom": -1.255, "structure_is_by_analogy": true}], "energy_above_that_mixture_meV_per_atom": -31}, "notes_on_the_results": {"notes": ["Through its 3 H, Ac shares corners with 6 Ac (Ac–H–Ac 119°). That count leaves out Pd and Sb.", "The formation energy is relative to fcc Ac, fcc Pd (ferromagnetic in r²SCAN, unlike the real metal; the moments lower that metal by about 10 meV per Pd atom), rhombohedral Sb and H₂ molecules.", "No lower state came from starting with parallel spins."]}, "run_times": {"relaxation_and_ground_state": ["The learned potential PET-MAD, first guess at the structure, which DFT may not use (4 atoms): 11 s on 4 vCPUs (AMD EPYC).", "r²SCAN single point, 4 runs (4 atoms): from 4 s (486 k-points, light settings) to 16 s (486 k-points, spin-polarised, light settings) on 4 vCPUs (AMD EPYC), summing to 37 s.", "r²SCAN relaxation (4 atoms, 486 k-points, 8 steps): 36 s on 4 vCPUs (AMD EPYC).", "r²SCAN relaxation (4 atoms, 2,940 k-points, 7 steps): 48 s on 16 vCPUs (AMD EPYC).", "r²SCAN single point with band energies (4 atoms, 675 k-points, bands at 301 k-points): 18 s on 4 vCPUs (AMD EPYC).", "r²SCAN single point with density of states (4 atoms, 1,911 k-points): 26 s on 4 vCPUs (AMD EPYC).", "r²SCAN+SOC single point with density of states (4 atoms, 1,911 k-points): 3.6 min on 16 vCPUs (Intel Xeon).", "Together these used 79 vCPU-minutes."]}}